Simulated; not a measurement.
{"formula": "NiSc7Br12", "space_group": "R-3", "property": "surface energy and band edges", "of": {"face": "(1 1 -2 0)", "termination": "Br, with Br at 1.04 Å, Br at 1.60 Å and Sc at 1.83 Å beneath it as cut"}, "method": {"name": "r²SCAN+rVV10 on a slab, with HSE06 for the band edges that are marked so", "program": "dft", "known_error": "Magnets with a gap are untested, and on ten faces of other crystals ionisation energies were on average 0.8 eV too low in r²SCAN and 0.4 eV off in HSE06, and up to 1.7 and 1.1 too low."}, "notes": ["The slab was started in the crystal's magnetic order, and no other was tried at the face.", "The moments are sizes, for each element's outermost atoms, however deep those lie. Each is within a sphere whose radius is about 0.4 of its atom's shortest bond, so a change in that bond at the face changes the value by that alone.", "The cut isn't flat, but goes round some atoms.", "The cut breaks 5.3 Sc–Br (2.91 Å) bonds per nm², for the two new faces together.", "The slab's atoms weren't shaken in DFT, so any distortion that orders the orbitals at the face may have been missed. In our tests with a U on six faces whose ions have a choice of orbitals, shaking lowered two surface energies, by 12 and 23%.", "The slab is bare and stoichiometric. A learned potential (PET-OMat) chose its cut and starting positions, from which r²SCAN+rVV10 relaxed it, with its middle held. A reconstruction may have been missed.", "The remaining notes are on the crystal's structure and ground state.", "Without a U, the gap in r²SCAN+rVV10 of a compound with moments on an open d shell can be several times too narrow.", "r²SCAN+rVV10 can choose the wrong magnetic order, or give one to a crystal that really has none."], "caution": "The crystal's structure or ground state is in some doubt; see the notes after the results.", "values": {"surface_energy_J_per_m2": 0.28, "ionisation_energy_eV": 4.0, "electron_affinity_eV": 3.73, "ionisation_energy_hse06_eV": 4.32, "electron_affinity_hse06_eV": 3.38, "gap_at_face_eV": 0.28, "tensile_surface_stress_averaged_over_directions_N_per_m": 0.0, "outer_atoms_move_out_from_slab_middle_A": {"Br": -0.07}, "moment_within_spheres_of_topmost_atoms_μB": {"Sc": 0.01}, "their_moment_within_spheres_in_the_crystal_μB": {"Sc": 0.02}}, "structure": {"cell": {"a": 13.79, "c": 9.422}, "sites": [["Ni", "3a", 0, 0, 0], ["Sc", "3b", 0, 0, 0.5], ["Sc", "18f", 0.0451, 0.1616, 0.8521], ["Br", "18f", 0.0213, 0.5861, 0.6607], ["Br", "18f", 0.0518, 0.1815, 0.3364]], "relaxed_in": "r²SCAN+rVV10", "starting_structure": "a calculated one from the Materials Project", "slab": {"atoms": 60, "thickness_A": 20.7, "surface_cell": {"a": 8.56, "b": 9.42, "gamma": 68.5}}}, "ground_state": {"method": "r²SCAN+rVV10", "program": "dft", "energy_above_hull_meV_per_atom": 0, "magnetic_order": "ferromagnetic", "kind_of_order_is_decided_in_this_method": false}, "notes_on_the_results": {"notes": ["The remaining notes are on the crystal's structure and ground state.", "The magnetic order is undecided, since the lowest states are too close to rank with confidence. The spins lie 8.6 Å or more apart and hardly couple, so they would be paramagnetic at all but the lowest temperatures."]}, "run_times": {"this_property": ["The learned potential PET-OMat, first guess at the structure, which DFT may not use (20 atoms): 10 s on 4 vCPUs (AMD EPYC).", "The learned potential PET-OMat, screening and relaxations of candidate slabs, 4 runs: from 56 s (at most 96 atoms, 1 face) to 5.9 min (at most 96 atoms, 13 faces) on 16 vCPUs (AMD EPYC), summing to 13 min.", "r²SCAN+rVV10 relaxation in a fixed cell, 6 runs (spin-polarised, cell with vacuum): from 65 s (40 atoms, 9 k-points, 4 steps) to 5.9 min (80 atoms, 10 k-points, 6 steps) on 16 vCPUs (AMD EPYC), summing to 16 min.", "r²SCAN+rVV10 relaxation in a fixed cell (120 atoms, 10 k-points, spin-polarised, cell with vacuum, 5 steps): 5.8 min on 32 vCPUs (AMD EPYC).", "r²SCAN+rVV10 single point, 14 runs (spin-polarised): from 14 s (20 atoms, 81 k-points) to 19 min (120 atoms, 8 k-points, cell with vacuum) on 16 vCPUs, summing to 52 min.", "r²SCAN+rVV10 single point (120 atoms, 21 k-points, spin-polarised, cell with vacuum): 32 min on 32 vCPUs (Intel Xeon).", "r²SCAN+rVV10 single point with band energies, 5 runs (spin-polarised): from 11 s (20 atoms, 3×3×3 k-mesh, bands at 1 k-point) to 12 min (120 atoms, 21 k-points, bands at 11 k-points, cell with vacuum) on 16 vCPUs (AMD EPYC), summing to 20 min.", "HSE06 single point with band energies (20 atoms, 3×3×3 k-mesh, bands at 3 k-points, spin-polarised): 96 s on 16 vCPUs (AMD EPYC).", "PBEsol+U single point (20 atoms, 2×2×2 k-mesh, spin-polarised): 23 s on 4 vCPUs (AMD EPYC).", "HSE06 single point (20 atoms, 3×3×3 k-mesh, spin-polarised): 4.5 min on 16 vCPUs (AMD EPYC).", "HSE06 single point, 3 runs (spin-polarised, cell with vacuum): from 2.7 min (40 atoms, 4 k-points) to 13 min (80 atoms, 3 k-points) on 16 vCPUs (AMD EPYC), summing to 28 min.", "Together these used 56 vCPU-hours.", "These runs were for 4 cuts of its faces together."]}}